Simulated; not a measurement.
{"material": "amorphous Ge₃₆Sb₃₂S₃₂", "family": "selector and phase-change alloys", "design": {"base": "Sb", "second": "S", "second_percent": 32, "third": "Ge", "third_percent": 36, "fourth": null, "fourth_percent": 0}, "nominal_atomic_percent": {"Ge": 36.0, "S": 32.0, "Sb": 32.0}, "method": "One cell of this glass, which learned potentials quenched from the melt and DFT then relaxed. One cell's values scatter about the glass's. The melts were cooled under a load, which was chosen to bring six trial glasses near their measured densities. So fast a quench leaves more disorder than a real glass has, and the composition may really crystallise or unmix. The cells were relaxed in r²SCAN+rVV10 at one k-point, without spin, first by VASP and then more tightly by our DFT code, which moved this cell's atoms by up to 0.05 Å. The density, the neighbours, the spectrum and HSE06's levels are our DFT code's, of the cells as it left them. The moduli, the formation energy and any dielectric constant are VASP's, of the cells as VASP had left them. A cell counts as relaxed if no force is over 0.15 eV/Å. A learned potential proposes how the ions follow a strain or a field, and directions in which it slides are pinned. That can leave one cell's modulus a fifth too high. The moduli are Voigt's averages, an upper bound. Neighbours are counted within 0.4 Å of the sum of their covalent radii but not across four-membered rings, and their means are over the atoms. The mean bond length averages each kind of bond's median. The formation energy is from the elements' crystals and molecules, whose runs had their own cutoff and k-meshes, with no correction. The electrons' responses are plain r²SCAN's. The spectrum is our DFT code's, of independent electrons on a 2×2×2 mesh, with the empty bands raised by HSE06's shift. Tauc's line is fitted where α is 100,000 to 400,000 per cm. The index is at 1550 nm, from that spectrum alone. The index leaves out the defects' absorption, below the Tauc gap or under 0.25 eV in r²SCAN. A nearly gapless cell's index can be a fifth from the others'. In plain r²SCAN this cell's gap is 0.31 eV at Γ, but 0.01 eV on the spectrum's mesh, so a gap at Γ overstates its band gap.", "check_against_measurements": {"summary": "Against measurements on chalcogenide films and glasses, this method's mean error, and its root-mean-square error in a change, were: density 3% low and 4% (32 cases, and 1 with no value); Young's modulus 14% low and 20% (32 cases); index 7% high and 11% (18 cases); dielectric constant κ 4% high and 24% (8 cases, and 2 with no value); Tauc gap 22% low and 29% (27 cases). Over amorphous materials of all sorts, they were 1% high and 2% for 50 bond lengths, and 1% high and 13% for 53 coordination numbers. Between like materials the Tauc gap did no better than predicting no change. There were too few cases to judge dielectric constant κ. No formation energy or thermal conductivity was compared. The check didn't have our DFT code's relaxation, spectra and levels, so the errors with those are untested.", "properties": {"density": {"bar": "met", "least_change_taken_as_resolved": "10%"}, "Young's modulus": {"bar": "missed, with an error in a change of 20%, against a bar of 13% and 44% for predicting no change", "least_change_taken_as_resolved": "22%"}, "refractive index": {"bar": "missed, with an error in a change of 11%, against a bar of 3.5% and 22% for predicting no change", "least_change_taken_as_resolved": "13%"}, "mean bond length": {"bar": "missed, with an error in a change of 2.7% among films, against a bar of 2% and 22% for predicting no change", "least_change_taken_as_resolved": "4%"}, "mean coordination number": {"bar": "missed, with an error in a change of 13% (15% among films), against a bar of 10% and 69% for predicting no change", "least_change_taken_as_resolved": "17%"}}, "failed": {"Tauc gap, between like materials": "an error in a change of 29%, against a bar of 9% and 24% for predicting no change"}}, "atoms_in_the_cell": {"Ge": 36, "S": 32, "Sb": 32}, "density_g_per_cm3": 4.562, "youngs_modulus_gpa": null, "mean_coordination": 3.02, "mean_bond_length_angstrom": 2.522, "formation_energy_ev_per_atom": -0.033, "refractive_index": 3.904, "tauc_gap_ev": 0.69, "bulk_modulus_gpa": null, "shear_modulus_gpa": null, "hse06_gap_between_levels_at_gamma_ev": 0.435, "failures": ["It gave no response to a field. As VASP had left it, its gap in r²SCAN is under 0.25 eV, which is too narrow for a finite field."], "structure_from_the_learned_potential": {"cubic_cell_side_angstrom": 13.958, "positions_angstrom": {"Ge": [[11.143, 5.724, 6.111], [13.33, 4.589, 6.107], [13.552, 4.931, 9.401], [5.646, 13.416, 3.406], [11.606, 13.027, 5.468], [2.024, 9.733, 2.079], [4.333, 9.291, 6.374], [8.005, 7.492, 10.844], [6.62, 6.445, 12.529], [7.66, 4.196, 6.088], [0.041, 4.792, 3.752], [3.092, 0.746, 11.372], [0.051, 13.733, 12.228], [1.783, 9.873, 13.644], [0.072, 13.255, 5.859], [5.356, 8.089, 13.804], [0.16, 11.057, 3.054], [10.513, 10.139, 1.909], [10.514, 6.367, 3.818], [7.289, 12.801, 11.494], [1.842, 12.336, 13.227], [8.029, 6.803, 3.974], [5.042, 1.799, 5.867], [5.997, 8.489, 3.332], [1.288, 11.514, 7.173], [7.835, 9.932, 10.393], [3.48, 3.905, 3.779], [4.542, 12.303, 5.339], [11.338, 10.395, 8.404], [13.112, 7.604, 1.162], [12.255, 5.44, 0.373], [11.767, 8.354, 3.088], [8.761, 11.92, 1.941], [8.984, 0.082, 0.426], [3.067, 3.231, 8.926], [12.752, 2.312, 6.982]], "S": [[8.772, 1.913, 1.746], [0.796, 1.198, 6.731], [2.742, 10.745, 5.496], [7.305, 4.592, 3.946], [8.902, 10.619, 8.456], [2.659, 12.116, 8.799], [1.428, 3.058, 3.231], [3.762, 3.544, 6.244], [3.238, 1.791, 13.379], [1.038, 0.932, 10.568], [5.159, 6.959, 1.791], [4.059, 10.482, 2.547], [4.051, 8.535, 8.435], [8.404, 0.096, 9.991], [4.523, 1.554, 9.939], [0.853, 5.403, 7.598], [4.251, 13.918, 6.873], [9.854, 3.901, 6.545], [8.182, 7.547, 6.167], [6.016, 11.267, 10.367], [3.583, 12.58, 11.838], [0.51, 9.593, 8.046], [7.094, 2.063, 6.687], [12.442, 3.025, 9.167], [4.522, 4.982, 9.437], [4.512, 7.595, 4.991], [1.049, 4.805, 11.124], [1.071, 12.983, 3.841], [11.512, 0.018, 3.424], [5.054, 1.667, 3.621], [12.387, 6.789, 9.822], [6.004, 10.76, 6.122]], "Sb": [[10.516, 0.586, 7.36], [13.17, 1.389, 0.222], [3.033, 7.802, 12.506], [6.555, 6.167, 7.483], [8.069, 12.841, 4.337], [11.659, 12.798, 11.483], [13.209, 9.443, 13.183], [2.497, 0.193, 1.168], [7.351, 2.979, 11.792], [10.28, 7.931, 12.114], [4.883, 12.484, 1.05], [11.617, 4.186, 2.635], [10.835, 10.524, 5.701], [10.495, 5.082, 12.384], [2.795, 5.592, 0.541], [2.361, 9.858, 9.677], [1.368, 7.052, 2.569], [9.065, 11.065, 12.476], [9.508, 1.363, 3.984], [10.567, 7.325, 8.161], [6.556, 0.586, 13.33], [7.119, 10.143, 0.45], [8.11, 4.755, 0.003], [7.925, 12.882, 7.913], [0.393, 4.076, 13.418], [8.668, 5.463, 9.306], [10.697, 1.287, 12.624], [12.355, 12.912, 8.788], [9.142, 8.135, 0.773], [12.511, 11.632, 0.946], [13.339, 9.35, 4.95], [4.91, 4.508, 11.805]]}}, "structure_relaxed_by_dft": {"cubic_cell_side_angstrom": 13.999, "positions_angstrom": {"Ge": [[11.227, 5.697, 6.069], [13.457, 4.601, 6.042], [13.634, 4.963, 9.324], [5.605, 13.444, 3.376], [11.61, 12.923, 5.552], [2.021, 9.783, 2.16], [4.399, 9.373, 6.373], [8.042, 7.471, 10.862], [6.633, 6.46, 12.576], [7.705, 4.221, 6.081], [0.196, 4.792, 3.689], [2.93, 0.783, 11.488], [13.927, 13.658, 12.398], [1.76, 9.855, 13.756], [0.038, 13.337, 5.916], [5.352, 8.127, 13.883], [0.177, 11.117, 3.145], [10.509, 10.178, 1.925], [10.573, 6.351, 3.772], [7.277, 12.82, 11.575], [1.821, 12.286, 13.26], [8.092, 6.776, 3.941], [5.056, 1.894, 5.8], [6.208, 8.571, 3.331], [1.267, 11.605, 7.207], [7.833, 9.928, 10.448], [3.643, 3.912, 3.625], [4.536, 12.397, 5.359], [11.513, 10.433, 8.676], [13.073, 7.658, 1.095], [12.406, 5.443, 0.244], [11.772, 8.408, 3.1], [8.727, 11.927, 1.936], [8.976, 0.058, 0.487], [2.919, 3.395, 9.055], [12.765, 2.313, 6.811]], "S": [[8.993, 1.944, 1.761], [0.829, 1.217, 6.761], [2.78, 10.828, 5.548], [7.325, 4.59, 3.933], [8.971, 10.627, 8.567], [2.607, 12.301, 8.827], [1.536, 3.083, 3.05], [3.789, 3.66, 6.038], [3.181, 1.778, 13.523], [0.845, 0.928, 10.773], [5.329, 7.017, 1.844], [4.082, 10.491, 2.622], [4.084, 8.631, 8.436], [8.314, 0.129, 10.08], [4.311, 1.712, 10.094], [0.85, 5.577, 7.525], [4.261, 0.07, 6.837], [9.9, 3.873, 6.483], [8.274, 7.594, 6.13], [5.999, 11.258, 10.469], [3.527, 12.659, 11.844], [0.545, 9.686, 8.124], [7.08, 2.112, 6.701], [12.473, 3.114, 9.008], [4.584, 4.986, 9.493], [4.626, 7.715, 4.965], [1.188, 4.745, 10.976], [1.077, 13.061, 3.907], [11.451, 13.797, 3.456], [5.21, 1.701, 3.548], [12.473, 6.783, 9.87], [6.032, 10.881, 6.164]], "Sb": [[10.4, 0.445, 7.364], [13.062, 1.012, 0.52], [3.015, 7.862, 12.557], [6.673, 6.234, 7.456], [8.037, 12.878, 4.285], [11.592, 12.791, 11.475], [13.234, 9.517, 13.19], [2.355, 0.168, 1.18], [7.321, 2.939, 11.937], [10.297, 7.927, 12.18], [4.782, 12.429, 1.079], [11.815, 4.239, 2.54], [11.003, 10.373, 5.964], [10.505, 5.091, 12.423], [2.7, 5.665, 0.403], [2.45, 10.03, 9.696], [1.327, 7.105, 2.44], [9.107, 11.089, 12.503], [9.559, 1.322, 4.038], [10.654, 7.267, 8.156], [6.495, 0.566, 13.48], [7.117, 10.25, 0.413], [8.128, 4.789, 0.037], [7.966, 12.863, 8.013], [0.484, 3.985, 13.326], [8.73, 5.445, 9.296], [10.73, 1.196, 12.76], [12.377, 13.049, 8.828], [9.117, 8.172, 0.799], [12.561, 11.663, 1.016], [13.445, 9.29, 4.949], [4.913, 4.478, 11.87]]}}, "structure_as_vasp_had_left_it": {"cubic_cell_side_angstrom": 14.005, "positions_angstrom": {"Ge": [[11.237, 5.71, 6.077], [13.472, 4.614, 6.054], [13.636, 4.969, 9.336], [5.601, 13.456, 3.383], [11.617, 12.929, 5.545], [2.024, 9.786, 2.161], [4.395, 9.368, 6.381], [8.043, 7.475, 10.861], [6.63, 6.464, 12.577], [7.708, 4.224, 6.088], [0.197, 4.804, 3.698], [2.941, 0.778, 11.479], [13.936, 13.656, 12.39], [1.76, 9.854, 13.759], [0.044, 13.351, 5.914], [5.347, 8.131, 13.887], [0.181, 11.127, 3.145], [10.509, 10.186, 1.93], [10.579, 6.356, 3.778], [7.285, 12.826, 11.578], [1.827, 12.29, 13.267], [8.095, 6.782, 3.943], [5.061, 1.886, 5.824], [6.197, 8.578, 3.335], [1.265, 11.614, 7.209], [7.84, 9.934, 10.443], [3.637, 3.929, 3.662], [4.541, 12.395, 5.366], [11.529, 10.436, 8.677], [13.079, 7.658, 1.088], [12.405, 5.439, 0.245], [11.781, 8.413, 3.098], [8.725, 11.937, 1.937], [8.983, 0.066, 0.486], [2.923, 3.378, 9.035], [12.768, 2.32, 6.802]], "S": [[8.994, 1.955, 1.76], [0.836, 1.226, 6.764], [2.781, 10.83, 5.552], [7.329, 4.59, 3.934], [8.977, 10.635, 8.56], [2.605, 12.294, 8.842], [1.542, 3.085, 3.075], [3.799, 3.66, 6.086], [3.188, 1.782, 13.513], [0.85, 0.925, 10.763], [5.329, 7.015, 1.845], [4.089, 10.494, 2.624], [4.072, 8.626, 8.448], [8.327, 0.13, 10.083], [4.329, 1.698, 10.078], [0.862, 5.586, 7.543], [4.269, 0.055, 6.858], [9.909, 3.881, 6.492], [8.274, 7.595, 6.139], [6.006, 11.269, 10.465], [3.537, 12.657, 11.848], [0.532, 9.689, 8.12], [7.097, 2.105, 6.707], [12.474, 3.117, 9.008], [4.581, 4.981, 9.484], [4.619, 7.706, 4.969], [1.18, 4.741, 10.991], [1.096, 13.069, 3.908], [11.46, 13.806, 3.445], [5.196, 1.71, 3.567], [12.473, 6.796, 9.874], [6.037, 10.872, 6.165]], "Sb": [[10.394, 0.449, 7.358], [13.078, 1.007, 0.517], [3.011, 7.855, 12.553], [6.665, 6.237, 7.467], [8.041, 12.892, 4.293], [11.59, 12.797, 11.469], [13.234, 9.524, 13.184], [2.351, 0.184, 1.177], [7.318, 2.944, 11.93], [10.303, 7.931, 12.187], [4.786, 12.44, 1.077], [11.818, 4.234, 2.55], [11.005, 10.374, 5.959], [10.504, 5.084, 12.423], [2.709, 5.651, 0.4], [2.431, 10.02, 9.708], [1.334, 7.105, 2.435], [9.119, 11.09, 12.508], [9.574, 1.335, 4.042], [10.649, 7.282, 8.163], [6.494, 0.569, 13.484], [7.11, 10.257, 0.41], [8.123, 4.789, 0.041], [7.963, 12.872, 8.01], [0.479, 3.974, 13.334], [8.736, 5.437, 9.302], [10.738, 1.207, 12.758], [12.389, 13.064, 8.82], [9.112, 8.171, 0.806], [12.564, 11.676, 1.014], [13.46, 9.292, 4.952], [4.902, 4.482, 11.867]]}}, "notes_on_the_results": {"why_null": "Values of youngs_modulus_gpa, bulk_modulus_gpa and shear_modulus_gpa that aren't known to be sound are left out."}, "run_times": ["melt and quench on a learned NEP in LAMMPS, and an anneal on PET-MAD-S 1.6, 6 runs (100 atoms): 1,086 to 1,177 s each on 4 vCPUs (AMD EPYC).", "r²SCAN+rVV10 relaxation in our DFT code, 6 runs (100 atoms): 51 to 85 s each on 8 vCPUs (AMD EPYC).", "r²SCAN optical spectrum and HSE06 levels in our DFT code, 6 runs (100 atoms): 79 to 133 s each on 16 vCPUs (AMD EPYC)."]}